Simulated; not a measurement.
{"formula": "CuAl3As2Se2", "space_group": "P-4m2", "property": "doping limits", "method": {"name": "r²SCAN supercells of the charged native defects, at one k-point, corrected for their size, and set against HSE06's band edges", "program": "VASP 6.6.1, with our DFT code for the band edges and the permittivity, and pydefect 0.10.1 for the correction", "known_error": "Where two crystals' limits differed by 0.75 eV or more, the one with the lower value had reached the higher measured carrier density in 26 of 26 p-type pairs, mostly against three oxides, and 36 of 47 n-type ones, and in wide gaps the limits can be too hopeful by 0.7 eV or more."}, "notes": ["The limits are from vacancies of Cu, Al, As and Se; interstitial Cu, Al, As and Se; the antisites Se on As, Se on Cu, Se on Al, As on Cu, As on Al, Cu on Se, Cu on As, Al on Se, Al on Cu, As on Se, Cu on Al and Al on As. Net charges are in brackets, with any spin. With its electrons paired, each is taken at its usual charges, or, if it has none, at growing charges of both signs, up to one that is too great for it, and beyond 4 only as far as its ions' full charges lead. Unpaired electrons are tried where one of those states has a level for them. A listed state needn't be the defect's stable one anywhere in the gap, and at a high charge may include carriers that the host traps beside it. The supercell has 64 atoms, and its images lie 11.2 Å apart. There, at one mean-value k-point, away from Γ, VASP relaxed 115 defect structures with PBEsol, and then, with r²SCAN, each defect's best at each charge that it held. A relaxation stops, often at its first step in the second functional, once it is predicted to gain under 4 meV more in the first or 8 meV in the second, and that gain is counted. One that runs out of steps may have up to 50 meV left. The size correction (after Kumagai and Oba) uses a static permittivity of 9.4 to 9.7 by axis.", "A limit is the Fermi level at which the first of these native defects costs nothing, and says nothing of whether a dopant dissolves or is shallow.", "The remaining notes are on the crystal's structure and ground state.", "r²SCAN puts Cu's and Ag's filled d levels too high, so such a compound's gap is typically 0.6 to 1.1 eV too narrow, and can close."], "structure": {"cell": {"a": 3.972, "c": 11.271}, "sites": [["Cu", "1a", 0, 0, 0], ["Al", "1d", 0, 0, 0.5], ["Al", "2f", 0.5, 0.5, 0.2469], ["As", "2g", 0, 0.5, 0.3728], ["Se", "2g", 0, 0.5, 0.8779]], "relaxed_in": "r²SCAN", "starting_structure": "a calculated one, made by putting other elements into a structure from the Materials Project or the Crystallography Open Database and relaxing it with the learned potential PET-OMat"}, "values": {"host_band_gap_eV": 2.03, "p_type_limit_above_valence_band_eV": 0.2, "n_type_limit_below_conduction_band_eV": 0.92, "growth_for_these_limits": "the best for each doping"}, "ground_state": {"method": "r²SCAN", "program": "our DFT code", "energy_above_hull_meV_per_atom": 10, "magnetic_order": "none"}, "notes_on_the_results": {"notes": ["Aligned by the mean electrostatic potential, HSE06's valence-band top lies 0.62 eV below r²SCAN's, and its conduction-band bottom 0.02 eV above r²SCAN's, whose gap is 1.39 eV with the supercell's settings. The chemical potentials are bounded by the crystal's competing phases, calculated in our DFT code with r²SCAN at 0 K. Any lower form of its own formula is ignored. These energies put the crystal 10 meV per atom above its competing phases of other formulas, which is within the functional's error, so it is taken as level with them, which narrows the chemical potentials' range or fixes them.", "p-type limit: 0.20 eV, counted from the valence-band top into the gap. With the Fermi level there, Al on Cu (2+) costs nothing. By HSE06's edges that is too near the edge to tell whether p-type doping is hindered. This is with chemical potentials, counted from the elements at 0 K, of 0.00 eV for Cu, −1.25 eV for Al, 0.00 eV for As and −0.88 eV for Se, in equilibrium with elemental As, elemental Cu, solid AlAs from the Materials Project and solid CuAlSe₂ from the Materials Project.", "In that growth, with the Fermi level at the valence-band top, the formation energies, in the order in which the donors would pin it, are −0.41 eV for Al on Cu (2+), −0.15 eV for Se on As (+), 0.67 eV for interstitial Cu (+), 1.51 eV for As on Cu (2+), 2.26 eV for interstitial Al (3+), 2.42 eV for interstitial As (3+), 1.65 eV for As on Al (2+), 2.07 eV for interstitial As (2+, spin 1/2), 2.07 eV for the Se vacancy (2+), 2.66 eV for interstitial Al (2+, spin 1/2), 4.03 eV for Al on Se (3+), 1.36 eV for As on Al (+, spin 1/2), 3.08 eV for Cu on As (2+), 1.84 eV for As on Cu (+, spin 1/2), 2.15 eV for interstitial As (+), 2.22 eV for Cu on Se (+), 2.33 eV for Se on Al (+), 3.08 eV for the Se vacancy (+, spin 1/2), 3.20 eV for Al on Se (+), 3.23 eV for interstitial Al (+), 3.46 eV for the As vacancy (+) and 4.35 eV for Cu on As (+, spin 1/2). Where a defect costs more at a greater charge, by these energies it never takes that charge with the Fermi level in the gap. Al on Cu (2+) has 4 Se at 2.41 Å, where Cu had 4 Se at 2.42 Å.", "n-type limit: 0.92 eV, counted from the conduction-band bottom into the gap. With the Fermi level there, the Cu vacancy (−) costs nothing. This is in the same growth.", "In that growth, with the Fermi level at the conduction-band bottom, the formation energies, in the order in which the acceptors would pin it, are −0.92 eV for the Cu vacancy (−), −1.38 eV for Cu on Al (2−), −0.51 eV for As on Se (−), −0.63 eV for the Al vacancy (3−), 1.20 eV for the Se vacancy (2−), 3.69 eV for the As vacancy (4−, spin 1/2), 3.82 eV for Cu on As (4−), 3.16 eV for the As vacancy (3−), 3.44 eV for Cu on As (3−, spin 1/2), 4.22 eV for interstitial As (3−), 2.90 eV for Cu on As (2−), 3.03 eV for interstitial Se (2−), 3.10 eV for the As vacancy (2−, spin 1/2), 4.72 eV for Al on Se (3−), 1.62 eV for the Se vacancy (−, spin 1/2), 3.69 eV for Al on As (2−), 4.08 eV for Al on Se (2−, spin 1/2), 4.14 eV for interstitial As (2−, spin 1/2), 2.28 eV for interstitial As (−), 2.36 eV for Cu on Se (−), 3.18 eV for the As vacancy (−), 3.19 eV for Cu on As (−, spin 1/2), 3.72 eV for Al on Se (−), 3.79 eV for interstitial Se (−, spin 1/2) and 4.94 eV for Al on As (−, spin 1/2). Where a defect costs more at a greater charge, by these energies it never takes that charge with the Fermi level in the gap. Around the Cu vacancy (−), its 4 nearest Se (at first 2.42 Å away) move about 0.05 Å inwards.", "The As vacancy (3+), the As vacancy (2+), Se on Cu (3+), Se on Cu (+), Se on Cu (2+), Se on Al (3+), Se on Al (2+), As on Cu (4+), As on Cu (3+), Cu on Se (3+), Cu on Se (2+), Cu on As (4+), Cu on As (3+), Al on Se (5+), Al on Se (2+) and Al on Se (4+) are left out, since each doesn't hold that charge here, and takes electrons from the valence band or from distant atoms. Al on Cu (+), Cu on Se (3−) and Cu on Se (2−) are left out, since each doesn't hold that charge here, and gives electrons to the conduction band or to distant atoms. Whether a defect holds a charge was tested only in PBEsol or r²SCAN, so a state that is left out might be held with the Fermi level between r²SCAN's band edge and HSE06's. The p-type limit lies beyond r²SCAN's own band edge, so such a state could pin the Fermi level sooner. A hole or an electron in a wide orbital that is made of a band's own states is taken to move with that band's edge from r²SCAN to HSE06. The formation energies above include that change, which is 1.24 eV for As on Al (2+), 0.62 eV for As on Al (+, spin 1/2), 0.62 eV for Cu on As (+, spin 1/2) and 0.62 eV for Al on As (−, spin 1/2)."]}, "run_times": {"this_property": ["Our DFT code, r²SCAN single point (8 atoms, 50 k-points): 8 s on 4 vCPUs (AMD EPYC).", "Our DFT code, HSE06 single point with band energies (8 atoms, 147 k-points, bands at 3 k-points): 88 s on 16 vCPUs (AMD EPYC).", "Our DFT code, r²SCAN single point with band energies (8 atoms, 150 k-points, bands at 4 k-points): 13 s on 4 vCPUs (AMD EPYC).", "Our DFT code, r²SCAN DFPT Γ-point phonons, permittivity and Born charges with their ground state (8 atoms, 128 k-points, further k-points of its own for the field's response): 41 s on 16 vCPUs (AMD EPYC).", "pydefect, finite-size charge corrections, 163 runs: 2 to 4 s each on 4 vCPUs, summing to 6.6 min.", "Its runs, timed or not, include those on the perfect crystal, and any on an element, but not those behind its hull of competing phases."]}}